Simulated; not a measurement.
{"formula": "MgSe2", "space_group": "Pnnm", "property": "phonon spectrum", "method": {"name": "harmonic phonons by finite displacements in r²SCAN", "program": "The DFT code for the forces and phonopy 4.13 for the interpolation, with our own scripts for the force constants and sums", "known_error": "In our tests of r²SCAN on insulators without moments, the highest optical frequency at Γ, without any longitudinal shift, was typically 1.3% from the measured one (91 crystals) and the entropy at 298 K 1.2% (62), with nine in ten within about 6 and 4%, but one soft polar mode was 30% too low."}, "notes": ["The force constants are from frozen waves at 9 distinct wavevectors, on a superlattice that is at least 13 Å across.", "The LO–TO splitting is from Born charges and ε∞ found by perturbation theory with r²SCAN.", "The optical frequencies at Γ are without the shift of the longitudinal modes.", "The sums over the modes are given whether or not the crystal survives to each temperature, and leave out anharmonicity and thermal expansion.", "An instability between the calculated wavevectors could be missed, as could a weak one to a uniform strain.", "The Debye temperature is that of a Debye spectrum with the same mean frequency, and can lie far from the usual one, which rests on the sound waves.", "The dispersion's lines are in the reciprocal axes of the conventional cell, and run from Γ up to the wave that doubles the primitive cell. A point with * is interpolated, which is least sure for the lowest branches, and can make a real mode imaginary. At ζ = 0 the longitudinal modes have their shift for that direction.", "Wavevectors q are in the reciprocal axes of the conventional cell.", "The remaining notes are on the crystal's structure and ground state.", "The gap in r²SCAN is typically 20 to 30% too narrow, by our tests."], "caution": "The crystal's structure or ground state is in some doubt; see the notes after the results.", "values": {"has_imaginary_modes": false, "highest_frequency_cm-1": 306, "optical_frequencies_at_gamma_cm-1": [56, 90, 92, 118, 122, 151, 157, 217, 224, 226, 234, 240, 255, 276, 279], "highest_longitudinal_frequency_at_gamma_cm-1": 306, "frequencies_at_zone_boundary_cm-1": {"q = (1/2, 0, 0)": [38, 38, 81, 81, 91, 91, 120, 120, 143, 143, 239, 239, 248, 248, 252, 252, 277, 277], "q = (1/2, 1/2, 0)": [41, 41, 90, 90, 94, 94, 95, 95, 145, 145, 238, 238, 241, 241, 266, 266, 293, 293], "q = (0, 1/2, 0)": [43, 43, 68, 68, 107, 107, 115, 115, 129, 129, 228, 228, 228, 228, 266, 266, 282, 282], "q = (1/2, 0, 1/2)": [72, 72, 87, 87, 106, 106, 138, 138, 153, 153, 200, 200, 242, 242, 246, 246, 273, 273], "q = (0, 1/2, 1/2)": [79, 79, 84, 84, 103, 103, 109, 109, 138, 138, 211, 211, 249, 249, 269, 269, 306, 306], "q = (0, 0, 1/2)": [79, 79, 89, 89, 107, 107, 124, 124, 136, 136, 207, 207, 248, 248, 260, 260, 287, 287], "q = (1/2, 1/2, 1/2)": [91, 91, 91, 91, 113, 113, 120, 120, 144, 144, 203, 203, 246, 246, 254, 254, 277, 277]}, "dispersion_cm-1": {"(ζ, 0, 0)": {"ζ = 0": [0, 0, 0, 56, 90, 92, 119, 122, 151, 157, 217, 224, 234, 239, 255, 276, 279, 280], "ζ = 1/8*": [20, 24, 39, 44, 93, 95, 116, 118, 151, 157, 220, 226, 235, 240, 255, 274, 279, 280], "ζ = 1/4*": [22, 37, 46, 75, 95, 103, 108, 110, 148, 157, 228, 231, 237, 243, 255, 268, 278, 279], "ζ = 3/8*": [19, 46, 65, 91, 93, 95, 111, 113, 143, 152, 236, 238, 239, 246, 254, 260, 277, 278], "ζ = 1/2": [38, 38, 81, 81, 91, 91, 120, 120, 143, 143, 239, 239, 248, 248, 252, 252, 277, 277]}, "(0, ζ, 0)": {"ζ = 0": [0, 0, 0, 56, 90, 92, 118, 122, 151, 157, 222, 224, 226, 234, 240, 276, 279, 306], "ζ = 1/8*": [13, 20, 31, 55, 91, 91, 119, 121, 149, 155, 223, 224, 227, 233, 240, 276, 280, 303], "ζ = 1/4*": [24, 39, 53, 60, 88, 96, 118, 121, 143, 148, 225, 225, 228, 232, 245, 276, 281, 296], "ζ = 3/8*": [35, 49, 55, 76, 92, 101, 113, 124, 135, 136, 226, 227, 229, 230, 254, 275, 281, 287], "ζ = 1/2": [43, 43, 68, 68, 107, 107, 115, 115, 129, 129, 228, 228, 228, 228, 266, 266, 282, 282]}, "(0, 0, ζ)": {"ζ = 0": [0, 0, 0, 56, 90, 92, 118, 122, 151, 157, 217, 224, 226, 240, 255, 276, 279, 302], "ζ = 1/8*": [17, 24, 41, 71, 83, 106, 116, 126, 150, 153, 212, 219, 230, 239, 256, 275, 280, 299], "ζ = 1/4*": [38, 48, 78, 80, 99, 112, 120, 128, 146, 147, 204, 206, 238, 242, 256, 272, 281, 293], "ζ = 3/8*": [61, 69, 82, 106, 106, 114, 117, 121, 138, 143, 204, 205, 242, 252, 254, 266, 284, 289], "ζ = 1/2": [79, 79, 89, 89, 107, 107, 124, 124, 136, 136, 207, 207, 248, 248, 260, 260, 287, 287]}}, "density_of_states": {"bin_width_cm-1": 20, "percent_of_modes": [0, 1, 4, 8, 13, 14, 10, 6, 0, 0, 7, 6, 14, 9, 7, 0]}, "mean_frequency_cm-1": 168, "mean_frequency_by_element_cm-1": {"Mg": 220, "Se": 142}, "debye_temperature_of_the_mean_frequency_K": 322, "widest_gap_cm-1": 43, "branch_groups": [{"branches": 10, "range_cm-1": [0, 157], "kinetic_energy_percent": {"Se": 91}}, {"branches": 8, "range_cm-1": [200, 306], "kinetic_energy_percent": {"Mg": 64, "Se": 36}}], "zero_point_energy_meV_per_atom": 31.2, "vibrational_free_energy_meV_per_atom": {"50 K": 31, "100 K": 26, "200 K": 7, "298 K": -24, "600 K": -160, "1000 K": -401}, "vibrational_entropy_J_per_K_mol_atoms": {"50 K": 4.0, "100 K": 12.0, "200 K": 25.2, "298 K": 34.3, "600 K": 51.1, "1000 K": 63.7}, "isochoric_heat_capacity_J_per_K_mol_atoms": {"50 K": 7.7, "100 K": 15.7, "200 K": 21.7, "298 K": 23.4, "600 K": 24.5, "1000 K": 24.8}, "isochoric_specific_heat_at_298_K_J_per_g_K": 0.385, "mean_on_site_force_constant_N_per_m": {"Mg": 75, "Se": 119}, "rms_displacement_along_one_axis_at_298_K_Å": {"Mg": 0.116, "Se": 0.102}, "rms_displacement_along_one_axis_at_0_K_Å": {"Mg": 0.061, "Se": 0.044}, "rms_displacement_by_axis_at_298_K_Å": {"Mg": {"a": 0.112, "b": 0.109, "c": 0.126}, "Se": {"a": 0.091, "b": 0.095, "c": 0.119}}}, "structure": {"cell": {"a": 5.25, "b": 6.49, "c": 4.089}, "sites": [["Mg", "2a", 0, 0, 0], ["Se", "4g", 0.1816, 0.3906, 0]], "relaxed_in": "r²SCAN", "starting_structure": "a calculated one from the Alexandria database"}, "ground_state": {"method": "r²SCAN", "program": "dft", "energy_above_hull_meV_per_atom": 40, "magnetic_order": "none"}, "notes_on_the_results": {"notes": ["The zone's boundary is listed only where a wave doubles the cell. The softest mode there has 82% of its kinetic energy on Se and 18% on Mg, and moves the atoms mostly along c. Mg moves furthest.", "The remaining notes are on the crystal's structure and ground state.", "The crystal lies 40 meV per atom above another structure of this formula, one from the Materials Project in space group Pa-3."]}, "run_times": {"this_property": ["r²SCAN single point, 9 runs (6 atoms, 256 k-points): 10 to 27 s each on 4 vCPUs, summing to 2.8 min.", "r²SCAN single point, 31 runs: from 7 s (12 atoms, 128 k-points) to 62 s (24 atoms, 64 k-points) on 16 vCPUs, summing to 12 min.", "r²SCAN DFPT permittivity and Born charges with their ground state (6 atoms, 120 k-points, further k-points of its own for the field's response): 13 s on 16 vCPUs (Intel Xeon).", "phonopy, phonon spectrum and thermal properties from given force constants (6 atoms): 2 s on 4 vCPUs (AMD EPYC).", "phonopy, phonon density of states from given force constants (6 atoms): 2 s on 4 vCPUs (AMD EPYC).", "phonopy, phonon dispersion from given force constants (6 atoms): 2 s on 4 vCPUs (AMD EPYC).", "Together these used 3.4 vCPU-hours."]}}